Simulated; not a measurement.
{"formula": "Cd2SnO4", "space_group": "Pbam", "property": "relaxed structure and ground state", "method": {"name": "optB88-vdW", "program": "VASP 6.6.1", "in_general": "The crystal is relaxed with density functional theory in VASP, a plane-wave PAW code, using optB88-vdW, a nonlocal van der Waals functional, with spin. DFT starts from a learned potential's guess (PET-MAD or PET-OMat) where that lies near the starting structure, and from the starting structure too where the guess goes far. A few collinear magnetic orders are tried wherever a moment survives, and the relaxation keeps the starting symmetry unless such an order lowers it. All this is at 0 K, for perfectly ordered crystals, without zero-point energy, spin–orbit coupling or a Hubbard U. VASP gives the energies, forces and stresses, and our own optimiser moves the atoms and the cell, with the stress corrected for the finite cutoff."}, "structure": {"cell": {"a": 5.63, "b": 10.027, "c": 3.228}, "sites": [["Cd", "4g", 0.0598, 0.3239, 0], ["Sn", "2b", 0, 0, 0.5], ["O", "4g", 0.2362, 0.0393, 0], ["O", "4h", 0.1348, 0.8073, 0.5]], "relaxed_in": "optB88-vdW", "starting_structure": "a measured one from the Crystallography Open Database", "before_relaxation": {"space_group": "Pbam", "cell": {"a": 5.546, "b": 9.888, "c": 3.193}, "sites": [["Cd", "4g", 0.058, 0.32, 0], ["Sn", "2b", 0, 0, 0.5], ["O", "4g", 0.21, 0.05, 0], ["O", "4h", 0.13, 0.81, 0.5]]}}, "values": {"volume_Å3_per_atom": 13.01, "density_g_per_cm3": 7.43, "formation_energy_eV_per_atom": -1.519, "band_gap_eV": 0.47, "least_direct_gap_eV": 0.49, "magnetic_order": "none"}, "measured": ["Measured at an unlisted temperature: a = 5.546 Å, b = 9.888 Å and c = 3.193 Å (Trömel, Zeitschrift für anorganische und allgemeine Chemie 371, 237, 1969; COD 1522049). The relaxed volume is 4.1% larger. In the measured cell, the relaxed fractional coordinates put every atom within 0.18 Å of its measured place."], "notes_on_the_results": {"notes": ["Relaxed Cd₂SnO₄: space group Pbam, 14 atoms in the primitive cell, 13.01 Å³ per atom, 7.43 g/cm³", "Neighbours: Cd has 6 O at 2.28 to 2.45 Å [CdO₆ trigonal prism]. Sn has 6 O (2 at 2.08 and 4 at 2.13 Å) [SnO₆ octahedron, angles 81 to 99°]. O1 has 2 Sn at 2.13 Å and 2 Cd at 2.28 and 2.45 Å. O2 has 1 Sn at 2.08 Å and 4 Cd (2 at 2.35 and 2 at 2.36 Å). The shortest Cd–Cd distance is 3.18 Å, Sn–Sn 3.23 Å and Cd–Sn 3.44 Å.", "DFT ends in this structure both from the starting structure and from a learned potential's guess.", "Formation energy: −1.519 eV per atom, from hcp Cd (space group P6_3/mmc), grey Sn (space group Fd-3m) and O₂ molecules.", "Magnetism: no moments survive from a start with parallel spins.", "Band gap (optB88-vdW): 0.47 eV, indirect, from the zone-boundary point k = (0, 0, 0.5) to Γ. The least direct gap is 0.49 eV, at Γ. Here k is in the reciprocal axes of the conventional cell."]}, "run_times": {"this_calculation": ["VASP, optB88-vdW single point, 5 runs (14 atoms): from 80 s (24 k-points, spin-polarised, light settings) to 2.5 min (112 k-points) on 16 vCPUs, summing to 8.6 min.", "The learned potential PET-OMat, finite-difference Hessian to precondition DFT's relaxation, 2 runs (14 atoms): 10 s each on 4 vCPUs (AMD EPYC).", "VASP, optB88-vdW relaxation, 2 runs (14 atoms): 2.5 min (60 k-points, 3 steps) and 4.7 min (24 k-points, 7 steps) on 16 vCPUs (Intel Xeon).", "VASP, optB88-vdW single point with band energies (14 atoms, 112 k-points, bands at 175 k-points): 6.7 min on 16 vCPUs (AMD EPYC).", "Together these used 6.0 vCPU-hours."]}}